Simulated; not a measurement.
{"formula": "Y2CoB10", "space_group": "Pbam", "property": "surface energy and work function", "of": {"face": "(2 0 1)", "termination": "2 B, with B at 0.12 Å beneath it as cut"}, "method": {"name": "r²SCAN on a slab", "program": "dft", "known_error": "In our r²SCAN tests, work functions were 0.2 eV too low on average and up to 0.7 (37 faces of 16 crystals), and five elements' mean surface energies within 21% of measurement; compounds' are untested."}, "notes": ["The slab has no spin, so any moment that Co would take up at the face is left out.", "The surface stress is rough: in our test on one face of a metal, it went from 0.8 to 1.9 N/m with the mesh and the thickness.", "The cut breaks 36.4 Y–B (2.82 to 3.03 Å), 14.5 B–B (1.73 to 1.76 Å), 7.3 Co–B (2.08 to 2.10 Å), 3.6 Y–Co (3.03 Å) and 1.8 Y–Y (3.68 Å) bonds per nm², for the two new faces together.", "The slab is bare and stoichiometric. A learned potential (PET-OMat) chose its cut and starting positions, from which r²SCAN relaxed it. A reconstruction may have been missed, and no other thickness was tried."], "values": {"surface_energy_J_per_m2": 1.88, "work_function_eV": 4.29, "tensile_surface_stress_averaged_over_directions_N_per_m": 1.4, "outer_atoms_move_out_from_slab_middle_A": {"B": {"least": -0.18, "greatest": -0.08}}}, "structure": {"cell": {"a": 5.533, "b": 11.05, "c": 4.138}, "sites": [["Y", "4g", 0.2001, 0.367, 0], ["Co", "2b", 0, 0, 0.5], ["B", "4h", 0.0286, 0.1857, 0.5], ["B", "4h", 0.1284, 0.5399, 0.5], ["B", "4h", 0.1595, 0.6981, 0.5], ["B", "8i", 0.1995, 0.1128, 0.2004]], "relaxed_in": "r²SCAN", "starting_structure": "a calculated one from the Alexandria database", "slab": {"atoms": 130, "thickness_A": 11.5, "surface_cell": {"a": 9.96, "b": 11.05, "gamma": 90.0}}}, "ground_state": {"method": "r²SCAN", "program": "dft", "energy_above_hull_meV_per_atom": 0, "magnetic_order": "none"}, "run_times": {"this_property": ["The learned potential PET-OMat, first guess at the structure, which DFT may not use (26 atoms): 10 s on 4 vCPUs (AMD EPYC).", "The learned potential PET-OMat, screening and relaxations of candidate slabs, 4 runs: from 65 s (at most 112 atoms, 1 face) to 5.6 min (at most 112 atoms, 12 faces) on 16 vCPUs, summing to 14 min.", "r²SCAN relaxation in a fixed cell, 6 runs (cell with vacuum): from 17 s (26 atoms, 63 k-points, 6 steps) to 3.6 min (130 atoms, 16 k-points, 7 steps) on 16 vCPUs (Intel Xeon), summing to 8.8 min.", "r²SCAN single point, 10 runs: from 23 s (26 atoms, 140 k-points, cell with vacuum) to 3.2 min (104 atoms, 35 k-points, cell with vacuum) on 16 vCPUs, summing to 15 min.", "Together these used 10 vCPU-hours.", "These runs were for 6 cuts of its faces together."]}}